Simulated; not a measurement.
{"formula": "Si(PO4)(OH)", "space_group": "C2/c", "property": "band gap under pressure", "method": {"name": "r²SCAN, from cells of slightly less and more volume with the shape and atoms relaxed, at 0 K", "program": "dft", "known_error": "In our tests of r²SCAN on nine mostly stiff crystals without moments, the gap's dE/d ln V was on average 1.0 eV from the measured one and its dE/dP 7 meV per GPa, though a soft crystal's error per GPa can be many times that."}, "notes": ["The remaining notes are on the crystal's structure and ground state.", "The gap in r²SCAN is typically 20 to 30% too narrow, by our tests."], "caution": "Some of these results are doubtful; see the notes after them.", "structure": {"cell": {"a": 6.854, "b": 6.91, "c": 6.86, "beta": 119.65}, "sites": [["H", "4e", 0, 0.5248, 0.25], ["Si", "4c", 0.25, 0.25, 0], ["P", "4e", 0, 0.12, 0.25], ["O", "4e", 0, 0.6655, 0.25], ["O", "8f", 0.1022, 0.2566, 0.1504], ["O", "8f", 0.1793, 0.0089, 0.9317]], "relaxed_in": "r²SCAN", "starting_structure": "a calculated one from the Materials Project"}, "values": {"gap_slope_with_pressure_meV_per_GPa": 73.7, "gap_slope_with_log_volume_eV": -8.9, "least_direct_gap_slope_with_log_volume_eV": -9.6, "hydrostatic_bulk_modulus_GPa": 121}, "ground_state": {"method": "r²SCAN", "program": "dft", "energy_above_hull_meV_per_atom": 16, "band_gap_eV": 6.72, "magnetic_order": "none"}, "notes_on_the_results": {"notes": ["With 2% less and more volume (steps of 0.02 in ln V), and the shape and atoms relaxed, the pressure changes by +2.59 and −2.23 GPa, which is a bulk modulus of 121 GPa. Each 1% of volume changes a by 0.10%, b by 0.60% and c by 0.27%, and the angles too.", "The r²SCAN gap changes by +179 meV when squeezed and by −177 meV when stretched, so dE/d ln V is −8.90 eV and dE/dP is 73.7 meV per GPa.", "The least direct gap changes by +191 meV when squeezed and by −193 meV when stretched, so its dE/d ln V is −9.60 eV and its dE/dP is 79.5 meV per GPa.", "Its elastic constants didn't settle whether the structure is mechanically stable, and these results are for it with its symmetry kept.", "The remaining notes are on the crystal's structure and ground state.", "The crystal's relaxation began in space group P2_1/c with 32 atoms in the primitive cell, and ended within 0.03 Å of the higher symmetry of space group C2/c."]}, "run_times": {"this_property": ["r²SCAN relaxation in a fixed cell, 9 runs (16 atoms, 256 k-points): from 8 s (1 step) to 16 s (5 steps) on 16 vCPUs (AMD EPYC), summing to 1.8 min.", "r²SCAN single point with band energies, 3 runs (16 atoms, 64 k-points, bands at 72 k-points): 11 to 12 s each on 4 vCPUs (AMD EPYC), summing to 35 s.", "Together these used 31 vCPU-minutes."]}}